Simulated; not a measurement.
{"formula": "K3Na(SO4)2", "space_group": "P-3m1", "property": "electronic permittivity and Born charges", "method": {"name": "HSE06 perturbation theory, with the ions held, on the structure from r²SCAN", "program": "dft", "known_error": "In our tests of HSE06 on 19 crystals without moments, the electronic permittivity was typically 2% from the measured one, and at worst 35% too low."}, "notes": ["The indices and the reflectance, at normal incidence, hold well below the gap and above the vibrations, and the polarisability is by Clausius and Mossotti's relation. A single permittivity is a mean over directions, and the single index and the reflectance follow from the mean electronic permittivity. The principal indices are listed lowest first, and the birefringence is their spread.", "Tensors have x along a and y in the plane of a and b, and a Born tensor is that of the atom at its site's listed position, with a row for each direction of the field. An element's sites are numbered in the structure's order.", "The structure's stability wasn't tested in HSE06.", "The remaining notes are on the crystal's structure and ground state.", "The gap in r²SCAN is typically 20 to 30% too narrow, by our tests."], "values": {"electronic_permittivity": 2.23, "refractive_index": 1.49, "principal_refractive_indices": [1.49, 1.49, 1.502], "birefringence": 0.012, "reflectance_below_the_gap": 0.039, "electronic_polarisability_Å3_per_formula_unit": 14.1, "electronic_permittivity_tensor": [[2.22, 0, 0], [0, 2.22, 0], [0, 0, 2.26]], "born_charges_e": [{"site": "K1", "mean": 1.21, "tensor": [[1.25, 0, 0], [0, 1.25, 0], [0, 0, 1.11]]}, {"site": "K2", "mean": 1.19, "tensor": [[1.15, 0, 0], [0, 1.15, 0], [0, 0, 1.27]]}, {"site": "Na", "mean": 1.24, "tensor": [[1.26, 0, 0], [0, 1.26, 0], [0, 0, 1.2]]}, {"site": "S", "mean": 3.26, "tensor": [[3.21, 0, 0], [0, 3.21, 0], [0, 0, 3.35]]}, {"site": "O1", "mean": -1.34, "tensor": [[-0.92, 0, 0], [0, -0.92, 0], [0, 0, -2.16]]}, {"site": "O2", "mean": -1.44, "tensor": [[-1.8, 0.41, -0.32], [0.41, -1.33, 0.19], [-0.32, 0.18, -1.2]]}]}, "measured": ["The measured refractive index is 1.499, for light polarised along c, on a powder (Swanson et al., NBS Monograph 25, Section 6, 1968).", "The measured refractive index is 1.494, for light polarised in the basal plane, on a powder (Swanson et al., NBS Monograph 25, Section 6, 1968).", "An index that is measured with visible or near-infrared light lies above its long-wavelength limit, and the more so the nearer the light is to the gap.", "Measured: refractive index 1.491 (glaserite, at 589 nm, in the basal plane, 298 K).", "Measured: refractive index 1.491 (glaserite, at 589 nm, in the basal plane).", "Measured: size of the birefringence 0.006 (glaserite)."], "structure": {"cell": {"a": 5.661, "c": 7.289}, "sites": [["K", "1a", 0, 0, 0], ["K", "2d", "1/3", "2/3", 0.3257], ["Na", "1b", 0, 0, 0.5], ["S", "2d", "1/3", "2/3", 0.7682], ["O", "2d", "1/3", "2/3", 0.9689], ["O", "6i", 0.191, 0.809, 0.6961]], "relaxed_in": "r²SCAN", "starting_structure": "a measured one from the Crystallography Open Database"}, "ground_state": {"method": "r²SCAN", "program": "dft", "energy_above_hull_meV_per_atom": 0, "magnetic_order": "none"}, "run_times": {"this_property": ["HSE06 single point (14 atoms, 18 k-points): 7 s on 16 vCPUs (AMD EPYC).", "HSE06 DFPT permittivity and Born charges with their ground state (14 atoms, 18 k-points, further k-points of its own for the field's response): 27 s on 16 vCPUs (AMD EPYC).", "Together these used 9.1 vCPU-minutes."]}}